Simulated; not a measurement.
{"formula": "Ba3Mn2O8", "space_group": "R-3m", "property": "infrared spectrum", "method": {"name": "PBEsol+U (U = 3.9 eV on Mn), from the harmonic vibrations at Γ and the Born charges", "program": "dft", "known_error": "In our tests of r²SCAN on 200 measured infrared and Raman lines of 41 crystals, half of the frequencies were within 1.6% and nine in ten within 7%, soft ones worst, but no intensity was compared with a measurement; none of those tests was in PBEsol+U."}, "notes": ["By symmetry, the optical modes are 5A1g + 6Eg, seen in Raman spectra alone; 5A2u + 6Eu, seen in infrared spectra alone; and A1u + A2g, seen in neither.", "The lines are at their harmonic, transverse frequencies. Stability away from Γ wasn't calculated. Only some are described one by one, mostly the strongest. Intensities are areas, averaged over directions and for a mole of the formula as it's written. A relative one has the largest as 100. Brackets give the direction of the field that is absorbed. Only the main shares of the kinetic energy are given. A line with no motion named may still stretch bonds.", "The remaining notes are on the crystal's structure and ground state.", "In our tests on oxides, the gap in r²SCAN with a U missed measured ones by 0.5 eV on average, and was about as often too wide as too narrow.", "r²SCAN+U can choose the wrong magnetic order, or give one to a crystal that really has none."], "caution": "Some of these results are doubtful; see the notes after them.", "structure": {"cell": {"a": 5.718, "c": 21.439}, "sites": [["Ba", "3a", 0, 0, 0], ["Ba", "6c", 0, 0, 0.2069], ["Mn", "6c", 0, 0, 0.4071], ["O", "6c", 0, 0, 0.329], ["O", "18h", 0.1608, 0.8392, 0.5657]], "relaxed_in": "r²SCAN+U (U = 1.7 eV on Mn)", "starting_structure": "a measured one from the Crystallography Open Database"}, "values": {"infrared_active_lines": 11, "strongest_line_cm-1": 747, "its_intensity_km_per_mol": 3844, "total_intensity_km_per_mol": 8709, "highest_polar_longitudinal_frequency_cm-1": 876, "lines": [{"frequency_cm-1": 26, "symmetry": "Eu (⊥ c)", "relative_intensity": 8, "raman_active": false, "kinetic_energy": "Ba 58%, O 39%"}, {"frequency_cm-1": 101, "symmetry": "Eu (⊥ c)", "relative_intensity": 17, "raman_active": false, "kinetic_energy": "Ba 62%, O 29%"}, {"frequency_cm-1": 157, "symmetry": "A2u (∥ c)", "relative_intensity": 14, "raman_active": false, "kinetic_energy": "Ba 37%, Mn 32%, O 31%", "motion": "shifts MnO₄ groups"}, {"frequency_cm-1": 163, "symmetry": "Eu (⊥ c)", "relative_intensity": 12, "raman_active": false, "kinetic_energy": "O 79%, Ba 16%", "motion": "turns MnO₄ groups"}, {"frequency_cm-1": 292, "symmetry": "Eu (⊥ c)", "relative_intensity": 8, "raman_active": false, "kinetic_energy": "O 62%, Mn 37%", "motion": "bends MnO₄ groups"}, {"frequency_cm-1": 312, "symmetry": "A2u (∥ c)", "relative_intensity": 10, "raman_active": false, "kinetic_energy": "O 74%, Mn 25%", "motion": "bends MnO₄ groups"}, {"frequency_cm-1": 747, "symmetry": "Eu (⊥ c)", "relative_intensity": 100, "raman_active": false, "kinetic_energy": "O 72%, Mn 28%", "motion": "stretches Mn–O antisymmetrically"}, {"frequency_cm-1": 772, "symmetry": "A2u (∥ c)", "relative_intensity": 37, "raman_active": false, "kinetic_energy": "O 82%, Mn 17%", "motion": "stretches Mn–O"}, {"frequency_cm-1": 821, "symmetry": "A2u (∥ c)", "relative_intensity": 19, "raman_active": false, "kinetic_energy": "O 91%", "motion": "stretches Mn–O"}], "all_absorbing_lines_cm-1": [26, 101, 130, 157, 163, 292, 312, 324, 747, 772, 821], "their_relative_intensities": [8, 17, 2, 14, 12, 8, 10, 0, 100, 37, 19]}, "ground_state": {"method": "r²SCAN+U", "program": "dft", "energy_above_hull_meV_per_atom": 0, "magnetic_order": "antiferromagnetic"}, "notes_on_the_results": {"notes": ["Perturbation theory here doesn't take r²SCAN+U with spin, so the crystal was relaxed again in PBEsol+U, with a U of 3.9 eV on Mn. These results are for that crystal, and the structure that is given is the one from which it began. The new cell is 2.7% smaller, and its gap on the k-mesh is 1.78 eV.", "The Born charges, as means over directions and each element's atoms, are 3.04 for Ba, 3.34 for Mn and −1.98 for O.", "The polar mode at 26 cm⁻¹ is so soft that a small error in the forces would move it far."]}, "run_times": {"this_property": ["PBEsol+U single point, 5 runs (13 atoms, spin-polarised): from 6 s (36 k-points, light settings) to 38 s (196 k-points) on 4 vCPUs (Intel Xeon), summing to 91 s.", "PBEsol+U search for the lowest filling of the orbitals, 2 runs (13 atoms, 16 k-points, spin-polarised, light settings): 5 to 7 s each on 4 vCPUs (Intel Xeon).", "PBEsol+U relaxation (13 atoms, 4×4×4 k-mesh, spin-polarised, 7 steps): 1.8 min on 4 vCPUs (Intel Xeon).", "PBEsol+U single point with band energies (13 atoms, 196 k-points, bands at 52 k-points, spin-polarised): 25 s on 16 vCPUs (AMD EPYC).", "PBEsol+U single point with band energies, 2 runs (13 atoms, 196 k-points, spin-polarised): 44 s (bands at 28 k-points) and 46 s (bands at 22 k-points) on 4 vCPUs (Intel Xeon).", "PBEsol+U DFPT Γ-point phonons, permittivity and Born charges with their ground state (13 atoms, 108 k-points, 144-point k-mesh for the field's response in a reduced basis, spin-polarised): 7.1 min on 16 vCPUs (Intel Xeon).", "Together these used 2.3 vCPU-hours."]}}